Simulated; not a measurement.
{"material": "amorphous B₄₅Al₃₂P₂₃ oxide", "nominal_atomic_percent": {"Al": 11.72, "B": 16.48, "O": 63.37, "P": 8.42}, "how_its_cells_were_made": "The learned potential PET-MAD-S 1.6 cooled 6 melts of about 98 atoms (starting temperature 3700 to 4200 K) at 100 to 120 K/ps, with its pressure corrected to DFT's, to 45% of their starting temperature, and then to 300 K in a few ps. VASP, in r²SCAN+rVV10 without spin, then relaxed each glass's atoms and volume at 0 K. Springs kept the hot anions from pairing. So fast a quench leaves more disorder than a real glass has, and the composition may really crystallise or unmix.", "cell": "Number 2 of 6. One cell's values scatter about the glass's.", "atoms_in_the_cell": {"Al": 11, "B": 16, "O": 63, "P": 9}, "structure": {"method": "A learned potential's quench, last relaxed in r²SCAN+rVV10 by our DFT code.", "cubic_cell_side_angstrom": 10.686, "positions_angstrom": {"Al": [[4.41, 3.27, 8.51], [0.12, 3.4, 7.16], [5.87, 7.57, 5.44], [6.19, 0.27, 0.78], [2.64, 8.56, 9.76], [0.11, 7.59, 3.43], [1.5, 10.05, 4.67], [6.88, 4.87, 9.9], [7.4, 9.46, 7.29], [2.5, 4.14, 0.36], [7.37, 8.71, 2.02]], "B": [[8.18, 0.74, 2.44], [6.47, 3.33, 7.33], [9.24, 7.49, 0.82], [8.33, 8.14, 4.74], [0.94, 10.5, 0.41], [3.89, 9.14, 3.96], [1.88, 6.37, 4.02], [10.36, 10.43, 2.63], [3.95, 7.46, 7.43], [4.69, 2.43, 5.69], [5.81, 4.81, 5.44], [3.42, 4.4, 4.44], [6.68, 1.53, 4.31], [10.42, 6.27, 7.23], [3.04, 5.62, 8.86], [4.24, 1.71, 10.44]], "O": [[7.92, 8.64, 8.76], [6.11, 3.85, 8.68], [3.06, 5.67, 4.41], [5.21, 7.38, 7.08], [4.6, 3.99, 5.15], [3.82, 7.92, 0.28], [9.68, 7.36, 10.14], [0.45, 9.58, 3.36], [5.47, 5.31, 0.14], [5.19, 2.6, 7.02], [7.76, 10.38, 1.45], [9.58, 7.72, 4.75], [3.18, 10.14, 4.46], [3.47, 8.69, 2.63], [3.74, 9.64, 8.81], [5.66, 9.09, 1.61], [7.56, 8.37, 3.66], [1.33, 8.51, 8.51], [0.02, 0.14, 1.36], [3.0, 8.1, 6.64], [9.78, 2.15, 6.54], [8.42, 0.12, 6.86], [8.64, 2.06, 1.81], [8.08, 3.96, 0.16], [4.98, 8.61, 4.46], [1.02, 3.15, 0.5], [7.55, 2.37, 7.54], [2.67, 3.3, 3.96], [3.41, 6.97, 8.64], [9.23, 0.22, 3.22], [5.02, 6.74, 2.12], [10.18, 4.98, 7.31], [6.7, 4.28, 6.32], [6.9, 1.03, 3.07], [0.82, 5.87, 3.35], [4.6, 1.1, 0.85], [1.07, 0.87, 10.1], [4.56, 1.25, 9.09], [7.49, 8.3, 5.95], [0.93, 9.42, 6.24], [0.72, 2.85, 8.72], [5.81, 10.27, 7.52], [3.36, 1.9, 5.87], [5.94, 10.04, 9.96], [2.23, 5.41, 9.92], [5.84, 4.36, 2.48], [1.74, 7.7, 4.32], [7.82, 1.8, 5.09], [1.27, 1.21, 4.65], [3.5, 4.66, 8.03], [5.96, 5.97, 4.84], [10.1, 7.71, 1.8], [3.65, 2.95, 10.2], [9.53, 7.22, 7.7], [9.56, 2.1, 10.18], [1.69, 9.43, 0.26], [7.88, 7.49, 0.93], [5.44, 1.74, 4.75], [3.51, 4.81, 1.6], [0.92, 6.82, 6.74], [1.39, 3.35, 6.02], [7.07, 1.68, 10.61], [7.72, 6.14, 9.07]], "P": [[0.43, 2.27, 10.08], [2.11, 2.37, 5.1], [8.26, 2.47, 0.4], [8.38, 1.59, 6.51], [1.5, 8.26, 7.03], [5.01, 5.19, 1.61], [8.66, 7.33, 8.97], [5.04, 10.4, 8.82], [4.45, 8.11, 1.62]]}}, "density": {"method": "The volume that VASP's r²SCAN+rVV10 gave after the learned potential's quench.", "known_error": "It was 4% from the measured density (root mean square) in 45 oxide glasses and dense films.", "g_per_cm3": 2.39}, "thermal_conductivity": {"method": "Calculated by the harmonic theory of Allen and Feldman, in r²SCAN+rVV10 without spin, by our plane-wave PAW DFT code. That relaxed the cell's atoms again at its volume, to 0.003 eV/Å, and found its force constants by perturbation theory, at 500 eV and Γ. They were interpolated to 4×4×4 wavevectors, with the long-ranged forces of the Born charges. A mode's diffusivity sums its couplings to the others by the heat flux, and we gave that sum's delta function a Gaussian's standard deviation of 1.8 meV, which is four spacings of the lower half of the modes. The modes have Bose–Einstein statistics, and the structure is frozen at every temperature. Anharmonicity, the long free paths of sound waves, any electrons' heat and a film's interfaces are left out.", "known_error": "It usually reads low, and it failed its check on films. For about 55 bulk oxide glasses at room temperature, it gave a median 0.8 of the measured value, and 0.65 to 1.1 for eight in ten. About a quarter of those were measured as diffusivities, which we multiplied by our own heat capacities. For 19 oxide and nitride films the median was 0.8 too, but that range was 0.5 to 1.6, and it predicted the changes between one laboratory's films no better than assuming none. In–Zn and In–Ga–Zn oxides read 0.45 to 0.75, and no oxide of Hf or Zr could be checked. Other temperatures are nearly unchecked, and the cold values can be much lower still, as Si₃N₄'s was at 100 K.", "cautions": ["Some of these results are doubtful; see the notes after them."], "at_300_k_w_per_m_k": 0.788, "along_x_y_and_z_at_300_k_w_per_m_k": [0.8, 0.839, 0.726], "by_temperature_w_per_m_k": {"100 K": 0.401, "150 K": 0.544, "200 K": 0.648, "250 K": 0.727, "300 K": 0.788, "400 K": 0.876, "500 K": 0.933, "600 K": 0.972}, "notes_on_the_results": {"cautions": ["In this cell, some interpolated modes away from Γ are imaginary, and are left out."]}}, "dielectric_response": {"method": "Perturbation theory in r²SCAN+rVV10 by our DFT code, on a shifted 2×2×2 mesh, with the ions' part from the harmonic modes at Γ. One soft mode can dominate that part in a cell.", "known_error": "These weren't themselves checked against measurements. In 356 oxide cells both constants were a median 2% above those of a method in VASP, whose static constant erred by about 25% against measured oxides. That one was 1.6 to 1.8 times too high for five of nine films with much La or Zr, and only 0.4 to 0.6 of the four highest measured constants, those of Nb₂O₅, SrTa₂O₆, LaLuO₃ and a bismuth borate.", "electronic_dielectric_constant": 2.33, "static_dielectric_constant": 4.94, "mean_born_charges_e": {"Al": 2.87, "B": 2.23, "O": -1.58, "P": 3.56}}, "run_times": ["r²SCAN+rVV10 relaxation, perturbation theory with a field and Allen–Feldman sums in our DFT code (99 atoms): 352 s on 16 vCPUs (AMD EPYC)."]}